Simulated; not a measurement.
{"formula": "Ag2CdZn3Ga2S8", "space_group": "P1", "property": "point defect", "of": {"defect": "In on Cd's site"}, "method": {"name": "HSE06 supercell at one k-point, with the atoms held where r²SCAN left them after a search in PBEsol, and corrected for its size", "program": "VASP 6.6.1, with our DFT code for the band gap and the permittivities, and pydefect 0.10.1 for the correction", "known_error": "Twenty donors' levels were 0.13 eV from measured ones on average, but the eight deeper than 0.1 eV were 0.3 off and the worst 1.2."}, "notes": ["Charges from +1 to −1 were calculated, in a supercell of 64 atoms whose images lie 12.2 Å apart. There, at one mean-value k-point, away from Γ, VASP relaxed nine defect structures with PBEsol, and then, with r²SCAN, the best at each charge that the defect held. A relaxation stops, often at its first step in the second functional, once it is predicted to gain under 4 meV more in the first or 8 meV in the second, and that gain is counted. One that runs out of steps may have up to 50 meV left. The size correction (after Kumagai and Oba) uses a static permittivity of 8.6 to 9.0 by axis.", "Only the nearest neighbours are listed, so longer bonds may be left out.", "The remaining notes are on the crystal's structure and ground state.", "r²SCAN puts Cu's and Ag's filled d levels too high, so such a compound's gap is typically 0.6 to 1.1 eV too narrow, and can close."], "caution": "Some of these results are doubtful; see the notes after them.", "values": {"host_band_gap_eV": 2.66, "stable_charges": null, "transition_levels": [{"charges": "+1/-1", "above_valence_band_eV": null, "below_conduction_band_eV": null}]}, "structure": {"cell": {"a": 6.421, "b": 6.683, "c": 7.917, "alpha": 90.15, "beta": 90.03, "gamma": 89.86}, "sites": [["Ag", "1a", 0, 0, 0], ["Ag", "1a", 0.4882, 0.3203, 0.515], ["Cd", "1a", 0.9903, 0.4999, 0.2605], ["Zn", "1a", 0.4889, 0.8412, 0.2557], ["Zn", "1a", 0.4868, 0.833, 0.7584], ["Zn", "1a", 0.9888, 0.4995, 0.7581], ["Ga", "1a", 0.4896, 0.3445, 1.0032], ["Ga", "1a", 0.985, 0.9879, 0.5137], ["S", "1a", 0.3424, 0.9647, 0.5087], ["S", "1a", 0.3532, 0.5067, 0.775], ["S", "1a", 0.3851, 0.5047, 0.2431], ["S", "1a", 0.3915, 0.0129, 0.0058], ["S", "1a", 0.8438, 0.3524, 0.9934], ["S", "1a", 0.8523, 0.8547, 0.2726], ["S", "1a", 0.8528, 0.823, 0.7412], ["S", "1a", 0.8839, 0.3138, 0.5241]], "relaxed_in": "r²SCAN", "starting_structure": "a calculated one from the Materials Project"}, "ground_state": {"method": "r²SCAN", "program": "our DFT code", "energy_above_hull_meV_per_atom": 8, "magnetic_order": "none"}, "notes_on_the_results": {"notes": ["VASP then ran HSE06 on four of the defect's structures and on the perfect cell, with the atoms held. Those are the states that were stable in r²SCAN or might become so, and the hybrid hasn't tested any other charge. The valence-band top is the perfect cell's highest level, moved by r²SCAN's step from its k-point to the true top, and the gap of 2.7 eV is HSE06's by our DFT code.", "As the Fermi level rises through the gap, the defect's charge seems to go from +1 to −1. (+1/−1) isn't settled: at a charge of 0, the study in r²SCAN, with self-interaction taken out, traps its electron, and the hybrid binds it less than that study does, and by under 0.6 eV if at all, on a structure from that study. Whatever that state's energy, the charges +1 and −1 cross 2.55 eV above the valence-band top and 0.11 eV below the conduction-band bottom, so the donor level is at least that deep. The charge of −1 may not be stable at all, since the state at a charge of 0 may lie lower.", "Counting from the valence-band top, the study from r²SCAN's energies, in the same gap, has (+1/0) at 2.27 eV; (0/−1) unsettled at 2.66 eV. That study's energy at a charge of 0 isn't plain r²SCAN's, whose self-interaction tends to spread a carrier. The trapped electron's energy is taken from its orbital, as calculated in the same structure without that carrier. Not all of that study's levels are settled.", "At a charge of +1, it has 4 S at 2.49 Å, where Cd had 4 S at 2.51 to 2.54 Å. At a charge of −1, it has 4 S at 2.73 to 3.01 Å, where Cd had 4 S at 2.51 to 2.54 Å, and lies 0.4 Å off the site, and one S atom has moved 0.9 Å away from the defect's site.", "With self-interaction taken out, the study in r²SCAN traps an electron 0.40 eV from the conduction-band bottom, at a charge of 0. Methods can differ by half an eV or more on such a carrier, even on one structure.", "These further numbers aren't settled. A state at a charge of 0 isn't counted, since a carrier is bound less than in r²SCAN with its self-interaction taken out. If it is counted, then by HSE06's own states, at +1, 0 and −1, the metastable (+1/0) lies 0.05 eV below the conduction-band bottom.", "HSE06 often makes so wide a gap too narrow, by a few tenths of an eV or, in the widest, by over 2 eV, so levels may lie further from one edge or both than is given, and one just inside the true gap may be missed."]}, "run_times": {"this_property": ["Our DFT code, r²SCAN single point (16 atoms, 36 k-points): 23 s on 4 vCPUs (AMD EPYC).", "Our DFT code, HSE06 single point with band energies (16 atoms, 36 k-points, bands at 1 k-point): 5.1 min on 16 vCPUs (AMD EPYC).", "Our DFT code, r²SCAN single point with band energies (16 atoms, 60 k-points, bands at 4 k-points): 17 s on 16 vCPUs (AMD EPYC).", "Our DFT code, r²SCAN DFPT Γ-point phonons, permittivity and Born charges with their ground state (16 atoms, 48 k-points, further k-points of its own for the field's response): 3.4 min on 16 vCPUs (AMD EPYC).", "pydefect, finite-size charge corrections, 16 runs: 2 to 3 s each on 4 vCPUs (AMD EPYC), summing to 41 s.", "Its runs, timed or not, include those on the perfect crystal, and the semilocal search for the defect's structures."]}}